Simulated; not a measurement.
{"formula": "CeMnGe", "space_group": "P4/nmm", "property": "a calculation that gave no result", "of": {"calculation": "harmonic phonons", "settings": {"functional": "r2SCAN", "listed": true, "wide": true}}, "method": {"name": "harmonic phonons, for the crystal as relaxed in r²SCAN", "program": "dft"}, "notes": ["The remaining notes are on the crystal's structure and ground state.", "r²SCAN leaves the 4f electron of trivalent Ce at the Fermi level, which can make an insulator a metal. A partly filled 4f shell has several states in r²SCAN, and a calculation can end in one that is up to 0.1 eV per atom above the lowest.", "r²SCAN can give a metal moments that are too large, or that the real one lacks, and can choose the wrong order.", "r²SCAN's large moments on Mn made several metals' volumes over 5% too large in our tests."], "caution": "Some of these results are doubtful; see the notes after them.", "structure": {"origin_choice": 2, "cell": {"a": 4.205, "c": 7.432}, "sites": [["Ce", "2c", 0.25, 0.25, 0.3401], ["Mn", "2a", 0.75, 0.25, 0], ["Ge", "2c", 0.25, 0.25, 0.7895]], "relaxed_in": "r²SCAN", "starting_structure": "a calculated one from the Materials Project"}, "ground_state": {"method": "r²SCAN", "program": "dft", "energy_above_hull_meV_per_atom": 0, "magnetic_order": "antiferromagnetic"}, "notes_on_the_results": {"notes": ["The spectrum isn't settled, since shifts of the atoms by about 0.003 Å changed the energy or the moments by more than harmonic forces allow.", "The remaining notes are on the crystal's structure and ground state.", "In its magnetic order, a distortion strains the crystal by up to 0.7% and shifts atoms by up to 0.03 Å, which is averaged out in the structure that is given."]}, "run_times": {"this_calculation": ["r²SCAN single point, 7 runs (12 atoms, 360 k-points, spin-polarised): 1.8 to 33 min each on 16 vCPUs, summing to 81 min.", "r²SCAN single point, with its SCF unconverged (12 atoms, 360 k-points, spin-polarised): 44 min on 16 vCPUs (Intel Xeon).", "Together these used 33 vCPU-hours."]}}